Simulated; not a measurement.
{"material": "monolayer ZrS₃ on Ir(100)", "family": "contacts to monolayer semiconductors", "design": {"channel": "ZrS3", "contact": "Ir", "face": "(100)"}, "system": "monolayer ZrS₃ on Ir(100)", "channel": "ZrS₃", "contact": "Ir", "contact_structure": "fcc", "contact_face": "(100)", "method": "One unstrained sheet on a slab of the contact, relaxed in r²SCAN+rVV10 by our DFT code, with 0.1 eV of Gaussian smearing, from a structure that the learned potential PET-MAD had chosen and relaxed. The free sheet's HSE06 band edges, with spin–orbit shifts from r²SCAN in VASP, are placed by the electrostatic potential at the sheet's innermost atoms. The values are the cells' weighted mean.", "check_against_measurements": {"summary": "Against published spectra of 18 monolayers on clean conductors (such as those of Bruix et al.), hole barriers were 0.20 eV off (root mean square, and 0.64 at worst), and the change from one channel to another 0.13 eV off, while three monolayer transistors' electron barriers (Xing et al. and Liu et al.) were 0.16 to 0.63 eV under the calculated ones. The change from one contact to another is much less sure: in those spectra it was 0.23 eV off, no better than predicting no change (0.20), and in devices, mostly of thicker flakes that were calculated as one sheet, it was 0.34 eV off against 0.42, a gain that rests on one laboratory's series, with only 5 of 14 large calculated changes measured at half their size or more. One more measured contact gave no result, as its relaxation didn't settle. A later comparison, with one spectrum each of MoSSe, WSSe, PtTe₂, phosphorene, arsenene and PbI₂ (such as that of Sakano et al.), was worse: their hole barriers were 0.38 eV off (0.73 for phosphorene), and a change of channel 0.41 eV, against 0.73 for predicting none. Beyond those, only the dichalcogenides of Mo and W, PtSe₂, InSe and GaSe were compared. The other properties, the metallic compounds and most of the other contacts weren't.", "properties": {"electron barrier": {"bar": "missed, with an error of 0.23 eV in a change of contact in spectra, against 0.20 for predicting no change, though it met the bar in devices and, over all the spectra, for a change of channel", "least_change_taken_as_resolved": "0.45 eV"}, "hole barrier": {"bar": "missed, with an error of 0.23 eV in a change of contact in spectra, against 0.20 for predicting no change, though it met the bar in devices and, over all the spectra, for a change of channel", "least_change_taken_as_resolved": "0.45 eV"}}, "failed": {"a barrier's change between two contacts, against spectra": "an error in a change of 0.23 eV, against a bar of 0.40 and 0.20 for predicting no change, though it beat that against devices"}}, "limits": "This is an ideal, clean and static contact to an undoped sheet, unlike a metal that is evaporated straight onto one. The free sheet's edges are moved rigidly, which leaves out the contact's screening of the gap and the mixing of their states. Barriers read from transistors can be far lower. Only pure Fe, Co and Ni have spin, and no charge density wave is looked for, though a contact's free top layer can relax into one. The sheet can shift one thin slab's work function by up to about 0.3 eV.", "caution": "Some of these results are doubtful; see the notes after them.", "definitions": "The electron barrier is the sheet's conduction edge less the Fermi level, and the hole barrier the Fermi level less its valence edge. The spacing is between the two facing planes of atoms. The work of separation parts the two without letting either relax.", "free_sheet": {"structure": "ZrSe₃ type", "lattice_A": [3.635, 5.155], "ionisation_energy_eV": 6.634, "electron_affinity_eV": 4.61}, "values": {"electron_barrier_eV": 0.306, "hole_barrier_eV": 1.718, "work_function_of_slab_underside_eV": 5.741, "vacuum_level_change_on_adding_sheet_eV": -0.788, "rigid_work_of_separation_J_per_m2": 2.856, "spacing_between_outer_planes_A": 2.047}, "cells": [{"contact_thickness": "5 planes", "contact_strains": [0.0407, -0.0198], "area_A2": 112.42, "weight": 0.5, "values": {"electron_barrier_eV": 0.3, "hole_barrier_eV": 1.723, "work_function_of_slab_underside_eV": 5.754, "vacuum_level_change_on_adding_sheet_eV": -0.807, "rigid_work_of_separation_J_per_m2": 2.814, "spacing_between_outer_planes_A": 2.049}, "largest_force_eV_per_A": 0.03, "structure_from_learned_potential": {"cell_A": [[3.635, 5.155, 0.0], [-14.539, 10.31, 0.0], [0.0, 0.0, 29.551]], "symbols": ["Zr", "Zr", "S", "S", "S", "S", "S", "S", "Zr", "Zr", "S", "S", "S", "S", "S", "S", "Zr", "Zr", "S", "S", "S", "S", "S", "S", "Zr", "Zr", "S", "S", "S", "S", "S", "S", "Zr", "Zr", "S", "S", "S", "S", "S", "S", "Zr", "Zr", "S", "S", "S", "S", "S", "S", "Ir", "Ir", "Ir", "Ir", "Ir", "Ir", "Ir", "Ir", "Ir", "Ir", "Ir", "Ir", "Ir", "Ir", "Ir", "Ir", "Ir", "Ir", "Ir", "Ir", "Ir", "Ir", "Ir", "Ir", "Ir", "Ir", "Ir", "Ir", "Ir", "Ir", "Ir", "Ir", "Ir", "Ir", "Ir", "Ir", "Ir", "Ir", "Ir", "Ir", "Ir", "Ir", "Ir", "Ir", "Ir", "Ir", "Ir", "Ir", "Ir", "Ir", "Ir", "Ir", "Ir", "Ir", "Ir", "Ir", "Ir", "Ir", "Ir", "Ir", "Ir", "Ir", "Ir", "Ir", "Ir", "Ir", "Ir", "Ir", "Ir", "Ir", "Ir", "Ir", "Ir", "Ir", "Ir"], "positions_A": [[-19.584, 21.267, 20.924], [-17.789, 23.686, 17.922], [-19.343, 22.13, 16.376], [-17.772, 22.289, 22.503], [-19.69, 25.097, 16.782], [-17.744, 25.414, 22.52], [-19.458, 23.85, 19.986], [-17.736, 26.462, 19.042], [-15.937, 16.123, 20.998], [-14.157, 18.7, 18.172], [-15.967, 17.552, 16.505], [-14.104, 17.198, 22.503], [-15.955, 19.997, 16.829], [-14.139, 20.241, 22.534], [-15.968, 18.682, 20.032], [-14.089, 21.253, 19.144], [-15.959, 21.266, 20.955], [-14.145, 23.762, 18.162], [-15.808, 22.283, 16.714], [-14.149, 22.312, 22.524], [-15.958, 24.838, 16.455], [-14.143, 25.371, 22.5], [-16.027, 23.81, 19.922], [-14.162, 26.36, 19.052], [-12.298, 16.184, 20.923], [-10.461, 18.846, 17.974], [-12.341, 17.503, 16.725], [-10.502, 17.228, 22.51], [-12.522, 19.948, 16.53], [-10.451, 20.279, 22.521], [-12.251, 18.731, 19.944], [-10.528, 21.307, 19.052], [-8.641, 11.01, 20.968], [-6.823, 13.577, 18.316], [-8.643, 12.555, 16.762], [-6.819, 12.024, 22.52], [-8.552, 14.753, 16.763], [-6.834, 15.135, 22.533], [-8.682, 13.621, 20.09], [-6.834, 16.205, 19.159], [-8.653, 16.199, 20.987], [-6.846, 18.856, 18.211], [-8.537, 17.621, 16.704], [-6.829, 17.206, 22.552], [-8.639, 20.532, 16.408], [-6.864, 20.31, 22.506], [-8.714, 18.803, 19.96], [-6.824, 21.384, 19.054], [0.941, 5.45, 14.481], [0.489, 2.759, 14.461], [0.012, -0.027, 14.513], [-1.688, 5.854, 14.611], [-2.161, 2.972, 14.748], [-3.839, 8.971, 14.483], [-4.348, 6.281, 14.511], [-4.819, 3.595, 14.726], [-6.53, 9.306, 14.581], [-7.029, 6.562, 14.534], [-8.726, 12.352, 14.511], [-9.2, 9.612, 14.541], [-9.723, 6.895, 14.508], [-11.406, 12.68, 14.536], [-11.881, 9.947, 14.532], [-1.09, 1.546, 12.671], [2.06, 3.952, 12.671], [-12.964, 11.512, 12.671], [-0.121, 7.045, 12.671], [-0.606, 4.296, 12.671], [-5.937, 4.983, 12.671], [-2.787, 7.388, 12.671], [-3.271, 4.639, 12.671], [-4.967, 10.481, 12.671], [-5.452, 7.732, 12.671], [-10.783, 8.42, 12.671], [-7.633, 10.825, 12.671], [-8.117, 8.076, 12.671], [-9.814, 13.918, 12.671], [-10.298, 11.169, 12.671], [0.485, 2.749, 10.741], [0.0, 0.0, 10.741], [-11.389, 12.715, 10.741], [-2.181, 3.093, 10.741], [0.969, 5.498, 10.741], [-4.362, 6.186, 10.741], [-4.846, 3.436, 10.741], [-1.696, 5.842, 10.741], [-7.027, 6.529, 10.741], [-3.877, 8.935, 10.741], [-9.208, 9.622, 10.741], [-9.692, 6.873, 10.741], [-6.542, 9.279, 10.741], [-11.873, 9.966, 10.741], [-8.723, 12.372, 10.741], [2.06, 3.952, 8.807], [-12.964, 11.512, 8.807], [-9.814, 13.918, 8.807], [-0.606, 4.296, 8.807], [-1.09, 1.546, 8.807], [-2.787, 7.388, 8.807], [-3.271, 4.639, 8.807], [-0.121, 7.045, 8.807], [-5.452, 7.732, 8.807], [-5.937, 4.983, 8.807], [-7.633, 10.825, 8.807], [-8.117, 8.076, 8.807], [-4.967, 10.481, 8.807], [-10.298, 11.169, 8.807], [-10.783, 8.42, 8.807], [0.0, 0.0, 7.0], [-11.389, 12.715, 7.0], [-11.873, 9.966, 7.0], [0.969, 5.498, 7.0], [0.485, 2.749, 7.0], [-4.846, 3.436, 7.0], [-1.696, 5.842, 7.0], [-2.181, 3.093, 7.0], [-3.877, 8.935, 7.0], [-4.362, 6.186, 7.0], [-9.692, 6.873, 7.0], [-6.542, 9.279, 7.0], [-7.027, 6.529, 7.0], [-8.723, 12.372, 7.0], [-9.208, 9.622, 7.0]]}, "structure_after_dft": {"cell_A": [[3.635, 5.155, 0.0], [-14.539, 10.31, 0.0], [0.0, 0.0, 29.551]], "symbols": ["Zr", "Zr", "S", "S", "S", "S", "S", "S", "Zr", "Zr", "S", "S", "S", "S", "S", "S", "Zr", "Zr", "S", "S", "S", "S", "S", "S", "Zr", "Zr", "S", "S", "S", "S", "S", "S", "Zr", "Zr", "S", "S", "S", "S", "S", "S", "Zr", "Zr", "S", "S", "S", "S", "S", "S", "Ir", "Ir", "Ir", "Ir", "Ir", "Ir", "Ir", "Ir", "Ir", "Ir", "Ir", "Ir", "Ir", "Ir", "Ir", "Ir", "Ir", "Ir", "Ir", "Ir", "Ir", "Ir", "Ir", "Ir", "Ir", "Ir", "Ir", "Ir", "Ir", "Ir", "Ir", "Ir", "Ir", "Ir", "Ir", "Ir", "Ir", "Ir", "Ir", "Ir", "Ir", "Ir", "Ir", "Ir", "Ir", "Ir", "Ir", "Ir", "Ir", "Ir", "Ir", "Ir", "Ir", "Ir", "Ir", "Ir", "Ir", "Ir", "Ir", "Ir", "Ir", "Ir", "Ir", "Ir", "Ir", "Ir", "Ir", "Ir", "Ir", "Ir", "Ir", "Ir", "Ir", "Ir", "Ir"], "positions_A": [[-19.654, 21.318, 20.853], [-17.8, 23.753, 17.891], [-19.364, 22.201, 16.421], [-17.864, 22.366, 22.456], [-19.616, 25.221, 16.74], [-17.878, 25.492, 22.381], [-19.568, 23.889, 19.881], [-17.725, 26.44, 18.918], [-16.0, 16.153, 20.993], [-14.236, 18.751, 18.241], [-15.982, 17.558, 16.55], [-14.128, 17.198, 22.478], [-15.968, 20.024, 16.829], [-14.212, 20.272, 22.525], [-16.058, 18.722, 20.066], [-14.159, 21.312, 19.156], [-16.025, 21.318, 20.942], [-14.19, 23.82, 18.116], [-15.839, 22.351, 16.716], [-14.205, 22.346, 22.537], [-15.965, 24.865, 16.458], [-14.239, 25.446, 22.472], [-16.058, 23.859, 19.923], [-14.186, 26.412, 19.03], [-12.35, 16.183, 20.848], [-10.577, 18.911, 17.921], [-12.492, 17.616, 16.72], [-10.512, 17.196, 22.385], [-12.617, 20.03, 16.644], [-10.486, 20.278, 22.476], [-12.314, 18.768, 19.971], [-10.604, 21.353, 19.048], [-8.732, 11.057, 20.727], [-6.788, 13.54, 18.019], [-8.734, 12.415, 16.739], [-6.957, 12.102, 22.331], [-8.624, 14.823, 16.716], [-6.902, 15.156, 22.29], [-8.756, 13.629, 19.771], [-6.939, 16.229, 18.922], [-8.729, 16.196, 20.749], [-7.052, 18.856, 17.866], [-8.931, 17.612, 16.498], [-6.91, 17.228, 22.318], [-8.699, 20.581, 16.422], [-6.867, 20.277, 22.341], [-8.76, 18.811, 19.831], [-6.963, 21.403, 18.922], [0.92, 5.458, 14.52], [0.5, 2.74, 14.58], [0.019, -0.032, 14.578], [-1.698, 5.822, 14.628], [-2.172, 3.006, 14.622], [-3.826, 8.959, 14.525], [-4.351, 6.256, 14.544], [-4.828, 3.578, 14.719], [-6.57, 9.292, 14.603], [-7.022, 6.561, 14.564], [-8.721, 12.364, 14.511], [-9.218, 9.616, 14.534], [-9.756, 6.913, 14.562], [-11.332, 12.704, 14.565], [-11.874, 9.94, 14.534], [-1.09, 1.546, 12.709], [2.06, 3.952, 12.709], [-12.964, 11.512, 12.709], [-0.121, 7.045, 12.709], [-0.606, 4.296, 12.709], [-5.937, 4.983, 12.709], [-2.787, 7.388, 12.709], [-3.271, 4.639, 12.709], [-4.967, 10.481, 12.709], [-5.452, 7.732, 12.709], [-10.783, 8.42, 12.709], [-7.633, 10.825, 12.709], [-8.117, 8.076, 12.709], [-9.814, 13.918, 12.709], [-10.298, 11.169, 12.709], [0.485, 2.749, 10.803], [0.0, 0.0, 10.803], [-11.389, 12.715, 10.803], [-2.181, 3.093, 10.803], [0.969, 5.498, 10.803], [-4.362, 6.186, 10.803], [-4.846, 3.436, 10.803], [-1.696, 5.842, 10.803], [-7.027, 6.529, 10.803], [-3.877, 8.935, 10.803], [-9.208, 9.622, 10.803], [-9.692, 6.873, 10.803], [-6.542, 9.279, 10.803], [-11.873, 9.966, 10.803], [-8.723, 12.372, 10.803], [2.06, 3.952, 8.866], [-12.964, 11.512, 8.866], [-9.814, 13.918, 8.866], [-0.606, 4.296, 8.866], [-1.09, 1.546, 8.866], [-2.787, 7.388, 8.866], [-3.271, 4.639, 8.866], [-0.121, 7.045, 8.866], [-5.452, 7.732, 8.866], [-5.937, 4.983, 8.866], [-7.633, 10.825, 8.866], [-8.117, 8.076, 8.866], [-4.967, 10.481, 8.866], [-10.298, 11.169, 8.866], [-10.783, 8.42, 8.866], [0.0, 0.0, 7.076], [-11.389, 12.715, 7.076], [-11.873, 9.966, 7.076], [0.969, 5.498, 7.076], [0.485, 2.749, 7.076], [-4.846, 3.436, 7.076], [-1.696, 5.842, 7.076], [-2.181, 3.093, 7.076], [-3.877, 8.935, 7.076], [-4.362, 6.186, 7.076], [-9.692, 6.873, 7.076], [-6.542, 9.279, 7.076], [-7.027, 6.529, 7.076], [-8.723, 12.372, 7.076], [-9.208, 9.622, 7.076]]}}, {"contact_thickness": "6 planes", "contact_strains": [0.0407, -0.0198], "area_A2": 112.42, "weight": 0.5, "values": {"electron_barrier_eV": 0.311, "hole_barrier_eV": 1.712, "work_function_of_slab_underside_eV": 5.728, "vacuum_level_change_on_adding_sheet_eV": -0.77, "rigid_work_of_separation_J_per_m2": 2.897, "spacing_between_outer_planes_A": 2.045}, "largest_force_eV_per_A": 0.018, "structure_from_learned_potential": {"cell_A": [[3.635, 5.155, 0.0], [-14.539, 10.31, 0.0], [0.0, 0.0, 31.471]], "symbols": ["Zr", "Zr", "S", "S", "S", "S", "S", "S", "Zr", "Zr", "S", "S", "S", "S", "S", "S", "Zr", "Zr", "S", "S", "S", "S", "S", "S", "Zr", "Zr", "S", "S", "S", "S", "S", "S", "Zr", "Zr", "S", "S", "S", "S", "S", "S", "Zr", "Zr", "S", "S", "S", "S", "S", "S", "Ir", "Ir", "Ir", "Ir", "Ir", "Ir", "Ir", "Ir", "Ir", "Ir", "Ir", "Ir", "Ir", "Ir", "Ir", "Ir", "Ir", "Ir", "Ir", "Ir", "Ir", "Ir", "Ir", "Ir", "Ir", "Ir", "Ir", "Ir", "Ir", "Ir", "Ir", "Ir", "Ir", "Ir", "Ir", "Ir", "Ir", "Ir", "Ir", "Ir", "Ir", "Ir", "Ir", "Ir", "Ir", "Ir", "Ir", "Ir", "Ir", "Ir", "Ir", "Ir", "Ir", "Ir", "Ir", "Ir", "Ir", "Ir", "Ir", "Ir", "Ir", "Ir", "Ir", "Ir", "Ir", "Ir", "Ir", "Ir", "Ir", "Ir", "Ir", "Ir", "Ir", "Ir", "Ir", "Ir", "Ir", "Ir", "Ir", "Ir", "Ir", "Ir", "Ir", "Ir", "Ir", "Ir", "Ir", "Ir", "Ir", "Ir"], "positions_A": [[-17.845, 20.628, 22.889], [-16.026, 23.197, 20.231], [-17.848, 22.177, 18.679], [-16.02, 21.636, 24.44], [-17.756, 24.376, 18.681], [-16.041, 24.755, 24.453], [-17.883, 23.241, 22.01], [-16.036, 25.824, 21.079], [-14.259, 15.418, 22.87], [-12.446, 17.919, 20.079], [-14.11, 16.441, 18.632], [-12.449, 16.463, 24.44], [-14.26, 18.995, 18.373], [-12.442, 19.519, 24.412], [-14.328, 17.963, 21.839], [-12.463, 20.515, 20.967], [-14.25, 20.572, 22.839], [-12.456, 22.999, 19.84], [-14.013, 21.445, 18.295], [-12.438, 21.592, 24.42], [-14.355, 24.411, 18.699], [-12.409, 24.716, 24.435], [-14.126, 23.158, 21.904], [-12.404, 25.771, 20.96], [-10.602, 15.432, 22.913], [-8.823, 18.011, 20.087], [-10.636, 16.865, 18.422], [-8.77, 16.507, 24.418], [-10.622, 19.31, 18.745], [-8.803, 19.546, 24.447], [-10.633, 17.991, 21.948], [-8.755, 20.564, 21.059], [-6.953, 10.356, 22.905], [-5.142, 13.014, 20.133], [-6.83, 11.777, 18.625], [-5.129, 11.361, 24.471], [-6.942, 14.689, 18.325], [-5.165, 14.468, 24.422], [-7.014, 12.96, 21.877], [-5.123, 15.541, 20.97], [-6.963, 15.496, 22.837], [-5.124, 18.158, 19.886], [-7.006, 16.814, 18.642], [-5.168, 16.541, 24.424], [-7.187, 19.26, 18.448], [-5.115, 19.588, 24.434], [-6.916, 18.041, 21.858], [-5.194, 20.618, 20.966], [0.981, 5.595, 16.43], [0.511, 2.908, 16.643], [0.008, 0.012, 16.529], [-1.699, 5.876, 16.452], [-2.144, 3.13, 16.401], [-3.87, 8.924, 16.458], [-4.392, 6.207, 16.426], [-4.834, 3.464, 16.499], [-6.551, 9.259, 16.448], [-7.03, 6.51, 16.427], [-8.719, 12.38, 16.38], [-9.197, 9.594, 16.431], [-9.712, 6.837, 16.453], [-11.369, 12.594, 16.666], [-11.902, 9.916, 16.4], [-1.09, 1.546, 14.585], [2.06, 3.952, 14.585], [-12.964, 11.512, 14.585], [-0.121, 7.045, 14.585], [-0.606, 4.296, 14.585], [-5.937, 4.983, 14.585], [-2.787, 7.388, 14.585], [-3.271, 4.639, 14.585], [-4.967, 10.481, 14.585], [-5.452, 7.732, 14.585], [-10.783, 8.42, 14.585], [-7.633, 10.825, 14.585], [-8.117, 8.076, 14.585], [-9.814, 13.918, 14.585], [-10.298, 11.169, 14.585], [0.485, 2.749, 12.671], [0.0, 0.0, 12.671], [-11.389, 12.715, 12.671], [-2.181, 3.093, 12.671], [0.969, 5.498, 12.671], [-4.362, 6.186, 12.671], [-4.846, 3.436, 12.671], [-1.696, 5.842, 12.671], [-7.027, 6.529, 12.671], [-3.877, 8.935, 12.671], [-9.208, 9.622, 12.671], [-9.692, 6.873, 12.671], [-6.542, 9.279, 12.671], [-11.873, 9.966, 12.671], [-8.723, 12.372, 12.671], [2.06, 3.952, 10.733], [-12.964, 11.512, 10.733], [-9.814, 13.918, 10.733], [-0.606, 4.296, 10.733], [-1.09, 1.546, 10.733], [-2.787, 7.388, 10.733], [-3.271, 4.639, 10.733], [-0.121, 7.045, 10.733], [-5.452, 7.732, 10.733], [-5.937, 4.983, 10.733], [-7.633, 10.825, 10.733], [-8.117, 8.076, 10.733], [-4.967, 10.481, 10.733], [-10.298, 11.169, 10.733], [-10.783, 8.42, 10.733], [0.0, 0.0, 8.808], [-11.389, 12.715, 8.808], [-11.873, 9.966, 8.808], [0.969, 5.498, 8.808], [0.485, 2.749, 8.808], [-4.846, 3.436, 8.808], [-1.696, 5.842, 8.808], [-2.181, 3.093, 8.808], [-3.877, 8.935, 8.808], [-4.362, 6.186, 8.808], [-9.692, 6.873, 8.808], [-6.542, 9.279, 8.808], [-7.027, 6.529, 8.808], [-8.723, 12.372, 8.808], [-9.208, 9.622, 8.808], [-12.964, 11.512, 7.0], [-9.814, 13.918, 7.0], [-10.298, 11.169, 7.0], [-1.09, 1.546, 7.0], [2.06, 3.952, 7.0], [-3.271, 4.639, 7.0], [-0.121, 7.045, 7.0], [-0.606, 4.296, 7.0], [-5.937, 4.983, 7.0], [-2.787, 7.388, 7.0], [-8.117, 8.076, 7.0], [-4.967, 10.481, 7.0], [-5.452, 7.732, 7.0], [-10.783, 8.42, 7.0], [-7.633, 10.825, 7.0]]}, "structure_after_dft": {"cell_A": [[3.635, 5.155, 0.0], [-14.539, 10.31, 0.0], [0.0, 0.0, 31.471]], "symbols": ["Zr", "Zr", "S", "S", "S", "S", "S", "S", "Zr", "Zr", "S", "S", "S", "S", "S", "S", "Zr", "Zr", "S", "S", "S", "S", "S", "S", "Zr", "Zr", "S", "S", "S", "S", "S", "S", "Zr", "Zr", "S", "S", "S", "S", "S", "S", "Zr", "Zr", "S", "S", "S", "S", "S", "S", "Ir", "Ir", "Ir", "Ir", "Ir", "Ir", "Ir", "Ir", "Ir", "Ir", "Ir", "Ir", "Ir", "Ir", "Ir", "Ir", "Ir", "Ir", "Ir", "Ir", "Ir", "Ir", "Ir", "Ir", "Ir", "Ir", "Ir", "Ir", "Ir", "Ir", "Ir", "Ir", "Ir", "Ir", "Ir", "Ir", "Ir", "Ir", "Ir", "Ir", "Ir", "Ir", "Ir", "Ir", "Ir", "Ir", "Ir", "Ir", "Ir", "Ir", "Ir", "Ir", "Ir", "Ir", "Ir", "Ir", "Ir", "Ir", "Ir", "Ir", "Ir", "Ir", "Ir", "Ir", "Ir", "Ir", "Ir", "Ir", "Ir", "Ir", "Ir", "Ir", "Ir", "Ir", "Ir", "Ir", "Ir", "Ir", "Ir", "Ir", "Ir", "Ir", "Ir", "Ir", "Ir", "Ir", "Ir", "Ir", "Ir", "Ir"], "positions_A": [[-17.944, 20.69, 22.627], [-16.002, 23.171, 19.933], [-17.942, 22.049, 18.641], [-16.17, 21.733, 24.231], [-17.829, 24.447, 18.617], [-16.113, 24.789, 24.191], [-17.971, 23.262, 21.674], [-16.154, 25.863, 20.821], [-14.334, 15.484, 22.846], [-12.498, 17.985, 20.007], [-14.145, 16.505, 18.619], [-12.516, 16.512, 24.442], [-14.282, 19.028, 18.35], [-12.548, 19.612, 24.376], [-14.364, 18.024, 21.823], [-12.494, 20.576, 20.93], [-14.327, 20.638, 22.755], [-12.472, 23.072, 19.795], [-14.034, 21.518, 18.325], [-12.54, 21.688, 24.358], [-14.294, 24.538, 18.647], [-12.553, 24.814, 24.282], [-14.238, 23.21, 21.787], [-12.398, 25.76, 20.82], [-10.673, 15.477, 22.9], [-8.91, 18.075, 20.149], [-10.654, 16.871, 18.459], [-8.8, 16.523, 24.384], [-10.633, 19.34, 18.727], [-8.887, 19.593, 24.429], [-10.737, 18.044, 21.969], [-8.833, 20.635, 21.063], [-7.036, 10.366, 22.651], [-5.36, 13.028, 19.753], [-7.255, 11.776, 18.381], [-5.217, 11.395, 24.221], [-7.014, 14.756, 18.328], [-5.172, 14.449, 24.247], [-7.057, 12.981, 21.733], [-5.269, 15.573, 20.824], [-7.02, 15.509, 22.753], [-5.24, 18.236, 19.835], [-7.163, 16.961, 18.624], [-5.182, 16.523, 24.288], [-7.274, 19.361, 18.57], [-5.157, 19.602, 24.381], [-6.984, 18.094, 21.878], [-5.273, 20.679, 20.958], [0.976, 5.566, 16.448], [0.503, 2.888, 16.62], [-0.008, -0.035, 16.542], [-1.698, 5.878, 16.472], [-2.131, 3.114, 16.436], [-3.886, 8.931, 16.438], [-4.417, 6.226, 16.463], [-4.871, 3.452, 16.515], [-6.546, 9.255, 16.434], [-7.023, 6.523, 16.412], [-8.708, 12.362, 16.491], [-9.193, 9.59, 16.493], [-9.635, 6.861, 16.479], [-11.383, 12.63, 16.518], [-11.919, 9.929, 16.421], [-1.09, 1.546, 14.61], [2.06, 3.952, 14.61], [-12.964, 11.512, 14.61], [-0.121, 7.045, 14.61], [-0.606, 4.296, 14.61], [-5.937, 4.983, 14.61], [-2.787, 7.388, 14.61], [-3.271, 4.639, 14.61], [-4.967, 10.481, 14.61], [-5.452, 7.732, 14.61], [-10.783, 8.42, 14.61], [-7.633, 10.825, 14.61], [-8.117, 8.076, 14.61], [-9.814, 13.918, 14.61], [-10.298, 11.169, 14.61], [0.485, 2.749, 12.712], [0.0, 0.0, 12.712], [-11.389, 12.715, 12.712], [-2.181, 3.093, 12.712], [0.969, 5.498, 12.712], [-4.362, 6.186, 12.712], [-4.846, 3.436, 12.712], [-1.696, 5.842, 12.712], [-7.027, 6.529, 12.712], [-3.877, 8.935, 12.712], [-9.208, 9.622, 12.712], [-9.692, 6.873, 12.712], [-6.542, 9.279, 12.712], [-11.873, 9.966, 12.712], [-8.723, 12.372, 12.712], [2.06, 3.952, 10.798], [-12.964, 11.512, 10.798], [-9.814, 13.918, 10.798], [-0.606, 4.296, 10.798], [-1.09, 1.546, 10.798], [-2.787, 7.388, 10.798], [-3.271, 4.639, 10.798], [-0.121, 7.045, 10.798], [-5.452, 7.732, 10.798], [-5.937, 4.983, 10.798], [-7.633, 10.825, 10.798], [-8.117, 8.076, 10.798], [-4.967, 10.481, 10.798], [-10.298, 11.169, 10.798], [-10.783, 8.42, 10.798], [0.0, 0.0, 8.876], [-11.389, 12.715, 8.876], [-11.873, 9.966, 8.876], [0.969, 5.498, 8.876], [0.485, 2.749, 8.876], [-4.846, 3.436, 8.876], [-1.696, 5.842, 8.876], [-2.181, 3.093, 8.876], [-3.877, 8.935, 8.876], [-4.362, 6.186, 8.876], [-9.692, 6.873, 8.876], [-6.542, 9.279, 8.876], [-7.027, 6.529, 8.876], [-8.723, 12.372, 8.876], [-9.208, 9.622, 8.876], [-12.964, 11.512, 7.084], [-9.814, 13.918, 7.084], [-10.298, 11.169, 7.084], [-1.09, 1.546, 7.084], [2.06, 3.952, 7.084], [-3.271, 4.639, 7.084], [-0.121, 7.045, 7.084], [-0.606, 4.296, 7.084], [-5.937, 4.983, 7.084], [-2.787, 7.388, 7.084], [-8.117, 8.076, 7.084], [-4.967, 10.481, 7.084], [-5.452, 7.732, 7.084], [-10.783, 8.42, 7.084], [-7.633, 10.825, 7.084]]}}], "notes_on_the_results": {"notes": ["in the slab's own method the sheet's conduction edge lies at +0.09 eV from the Fermi level, so with 0.1 eV of smearing electrons enter that band and hold the Fermi level there; the electron barrier uses HSE06's edge with its spin–orbit shift, which lies at +0.21 eV from that one", "a bond in the sheet has changed by over 10%, so the barriers only say where the free sheet's edges would lie"]}, "run_times": ["starting structure from the learned potential PET-MAD, 2 runs (123 to 138 atoms): 109 to 148 s each on 16 vCPUs (AMD EPYC, Intel Xeon).", "r²SCAN+rVV10 relaxation in our DFT code, 2 runs (123 to 138 atoms): 1,575 to 2,374 s each on 60 vCPUs (AMD EPYC).", "r²SCAN+rVV10 single point in our DFT code, 2 runs (123 to 138 atoms): 145 to 192 s each on 60 vCPUs (AMD EPYC).", "r²SCAN+rVV10 single points on the whole and its two parts in our DFT code, 2 runs (123 to 138 atoms): 408 to 535 s each on 60 vCPUs (AMD EPYC, Intel Xeon)."]}